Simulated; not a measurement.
{"formula": "YCuO3", "space_group": "Pbcm", "property": "infrared spectrum", "method": {"name": "r²SCAN, from the harmonic vibrations at Γ and the Born charges", "program": "dft", "known_error": "In our tests of r²SCAN on 200 measured infrared and Raman lines of 41 crystals, half of the frequencies were within 1.6% and nine in ten within 7%, soft ones worst, but no intensity was compared with a measurement."}, "notes": ["By symmetry, the optical modes are 8Ag + 9B1g + 7B2g + 6B3g, seen in Raman spectra alone; 6B1u + 8B2u + 7B3u, seen in infrared spectra alone; and 6Au, seen in neither.", "Only a few kinds of bond are examined in naming a mode's motion, so it may also stretch others.", "The lines are at their harmonic, transverse frequencies. Stability away from Γ wasn't calculated. Intensities are areas, averaged over directions and for a mole of the formula as it's written. A relative one has the largest as 100, and is null where symmetry forbids the line. Brackets give the direction of the field that is absorbed. Only the main shares of the kinetic energy are given.", "The remaining notes are on the crystal's structure and ground state.", "In our tests on oxides and fluorides of Cu or Ag that is beyond divalent, the gap in r²SCAN was typically 45 to 65% narrower than HSE06's, which may itself be too wide."], "caution": "The crystal's structure or ground state is in some doubt; see the notes after the results.", "values": {"infrared_active_lines": 21, "strongest_line_cm-1": 613, "its_intensity_km_per_mol": 937, "total_intensity_km_per_mol": 2975, "highest_polar_longitudinal_frequency_cm-1": 711, "lines": [{"frequency_cm-1": 83, "symmetry": "Au", "relative_intensity": null, "raman_active": false, "kinetic_energy": "Y 62%, O 24%"}, {"frequency_cm-1": 89, "symmetry": "B2u (∥ b)", "relative_intensity": 0, "raman_active": false, "kinetic_energy": "Y 70%, O 17%"}, {"frequency_cm-1": 97, "symmetry": "B2g", "relative_intensity": null, "raman_active": true, "kinetic_energy": "Cu 50%, O 28%, Y 21%"}, {"frequency_cm-1": 112, "symmetry": "Ag", "relative_intensity": null, "raman_active": true, "kinetic_energy": "Cu 44%, Y 39%, O 18%"}, {"frequency_cm-1": 142, "symmetry": "B1g", "relative_intensity": null, "raman_active": true, "kinetic_energy": "Y 76%, Cu 20%"}, {"frequency_cm-1": 142, "symmetry": "B3u (∥ a)", "relative_intensity": 0, "raman_active": false, "kinetic_energy": "Y 63%, O 23%"}, {"frequency_cm-1": 151, "symmetry": "B3g", "relative_intensity": null, "raman_active": true, "kinetic_energy": "Y 38%, O 33%, Cu 29%"}, {"frequency_cm-1": 162, "symmetry": "Ag", "relative_intensity": null, "raman_active": true, "kinetic_energy": "Y 88%"}, {"frequency_cm-1": 165, "symmetry": "B1g", "relative_intensity": null, "raman_active": true, "kinetic_energy": "Y 74%, Cu 22%"}, {"frequency_cm-1": 174, "symmetry": "B3u (∥ a)", "relative_intensity": 11, "raman_active": false, "kinetic_energy": "Y 48%, Cu 45%"}, {"frequency_cm-1": 178, "symmetry": "Ag", "relative_intensity": null, "raman_active": true, "kinetic_energy": "Y 60%, Cu 35%"}, {"frequency_cm-1": 183, "symmetry": "B1g", "relative_intensity": null, "raman_active": true, "kinetic_energy": "Cu 54%, Y 43%"}, {"frequency_cm-1": 187, "symmetry": "B2u (∥ b)", "relative_intensity": 2, "raman_active": false, "kinetic_energy": "Cu 75%, Y 24%"}, {"frequency_cm-1": 189, "symmetry": "B1u (∥ c)", "relative_intensity": 8, "raman_active": false, "kinetic_energy": "O 42%, Y 33%, Cu 25%"}, {"frequency_cm-1": 205, "symmetry": "B2g", "relative_intensity": null, "raman_active": true, "kinetic_energy": "O 100%"}, {"frequency_cm-1": 213, "symmetry": "B1g", "relative_intensity": null, "raman_active": true, "kinetic_energy": "Cu 72%, O 23%"}, {"frequency_cm-1": 214, "symmetry": "B2u (∥ b)", "relative_intensity": 26, "raman_active": false, "kinetic_energy": "Y 50%, Cu 31%, O 19%"}, {"frequency_cm-1": 228, "symmetry": "B3g", "relative_intensity": null, "raman_active": true, "kinetic_energy": "Y 58%, O 36%"}, {"frequency_cm-1": 231, "symmetry": "Au", "relative_intensity": null, "raman_active": false, "kinetic_energy": "O 60%, Y 26%"}, {"frequency_cm-1": 233, "symmetry": "B2g", "relative_intensity": null, "raman_active": true, "kinetic_energy": "Y 79%"}, {"frequency_cm-1": 249, "symmetry": "Ag", "relative_intensity": null, "raman_active": true, "kinetic_energy": "Cu 66%, O 23%"}, {"frequency_cm-1": 260, "symmetry": "B1u (∥ c)", "relative_intensity": 22, "raman_active": false, "kinetic_energy": "O 72%, Y 22%"}, {"frequency_cm-1": 266, "symmetry": "B3u (∥ a)", "relative_intensity": 0, "raman_active": false, "kinetic_energy": "Cu 62%, Y 26%"}, {"frequency_cm-1": 289, "symmetry": "B1u (∥ c)", "relative_intensity": 0, "raman_active": false, "kinetic_energy": "O 99%"}, {"frequency_cm-1": 290, "symmetry": "Au", "relative_intensity": null, "raman_active": false, "kinetic_energy": "O 87%"}, {"frequency_cm-1": 326, "symmetry": "B2u (∥ b)", "relative_intensity": 10, "raman_active": false, "kinetic_energy": "O 82%"}, {"frequency_cm-1": 350, "symmetry": "B3u (∥ a)", "relative_intensity": 52, "raman_active": false, "kinetic_energy": "O 80%"}, {"frequency_cm-1": 360, "symmetry": "Au", "relative_intensity": null, "raman_active": false, "kinetic_energy": "O 55%, Cu 44%"}, {"frequency_cm-1": 366, "symmetry": "B3g", "relative_intensity": null, "raman_active": true, "kinetic_energy": "O 99%"}, {"frequency_cm-1": 379, "symmetry": "B2g", "relative_intensity": null, "raman_active": true, "kinetic_energy": "O 99%"}, {"frequency_cm-1": 386, "symmetry": "B1g", "relative_intensity": null, "raman_active": true, "kinetic_energy": "O 95%"}, {"frequency_cm-1": 390, "symmetry": "B3g", "relative_intensity": null, "raman_active": true, "kinetic_energy": "O 54%, Cu 43%"}, {"frequency_cm-1": 398, "symmetry": "Ag", "relative_intensity": null, "raman_active": true, "kinetic_energy": "O 93%"}, {"frequency_cm-1": 419, "symmetry": "B1u (∥ c)", "relative_intensity": 4, "raman_active": false, "kinetic_energy": "O 90%"}, {"frequency_cm-1": 425, "symmetry": "B2u (∥ b)", "relative_intensity": 18, "raman_active": false, "kinetic_energy": "O 80%, Cu 20%"}, {"frequency_cm-1": 431, "symmetry": "Au", "relative_intensity": null, "raman_active": false, "kinetic_energy": "O 99%"}, {"frequency_cm-1": 436, "symmetry": "B3g", "relative_intensity": null, "raman_active": true, "kinetic_energy": "O 99%"}, {"frequency_cm-1": 445, "symmetry": "B2g", "relative_intensity": null, "raman_active": true, "kinetic_energy": "O 88%"}, {"frequency_cm-1": 457, "symmetry": "B1g", "relative_intensity": null, "raman_active": true, "kinetic_energy": "O 92%"}, {"frequency_cm-1": 477, "symmetry": "Ag", "relative_intensity": null, "raman_active": true, "kinetic_energy": "O 95%"}, {"frequency_cm-1": 485, "symmetry": "B1g", "relative_intensity": null, "raman_active": true, "kinetic_energy": "O 99%"}, {"frequency_cm-1": 496, "symmetry": "B3u (∥ a)", "relative_intensity": 3, "raman_active": false, "kinetic_energy": "O 87%"}, {"frequency_cm-1": 504, "symmetry": "Ag", "relative_intensity": null, "raman_active": true, "kinetic_energy": "O 76%, Cu 24%", "motion": "stretches Cu–O"}, {"frequency_cm-1": 519, "symmetry": "B2u (∥ b)", "relative_intensity": 7, "raman_active": false, "kinetic_energy": "O 97%"}, {"frequency_cm-1": 531, "symmetry": "B3u (∥ a)", "relative_intensity": 0, "raman_active": false, "kinetic_energy": "O 81%, Cu 17%"}, {"frequency_cm-1": 548, "symmetry": "B1u (∥ c)", "relative_intensity": 9, "raman_active": false, "kinetic_energy": "O 100%", "motion": "stretches Cu–O"}, {"frequency_cm-1": 558, "symmetry": "B2g", "relative_intensity": null, "raman_active": true, "kinetic_energy": "O 99%", "motion": "stretches Cu–O"}, {"frequency_cm-1": 600, "symmetry": "Au", "relative_intensity": null, "raman_active": false, "kinetic_energy": "O 75%, Cu 25%", "motion": "stretches Cu–O"}, {"frequency_cm-1": 613, "symmetry": "B1u (∥ c)", "relative_intensity": 100, "raman_active": false, "kinetic_energy": "O 73%, Cu 27%", "motion": "stretches Cu–O"}, {"frequency_cm-1": 632, "symmetry": "B3g", "relative_intensity": null, "raman_active": true, "kinetic_energy": "O 79%, Cu 21%", "motion": "stretches Cu–O"}, {"frequency_cm-1": 640, "symmetry": "B2g", "relative_intensity": null, "raman_active": true, "kinetic_energy": "O 76%, Cu 24%", "motion": "stretches Cu–O"}, {"frequency_cm-1": 652, "symmetry": "B1g", "relative_intensity": null, "raman_active": true, "kinetic_energy": "O 98%", "motion": "stretches Cu–O"}, {"frequency_cm-1": 653, "symmetry": "B2u (∥ b)", "relative_intensity": 4, "raman_active": false, "kinetic_energy": "O 94%", "motion": "stretches Cu–O"}, {"frequency_cm-1": 673, "symmetry": "B2u (∥ b)", "relative_intensity": 27, "raman_active": false, "kinetic_energy": "O 86%", "motion": "stretches Cu–O"}, {"frequency_cm-1": 695, "symmetry": "B3u (∥ a)", "relative_intensity": 10, "raman_active": false, "kinetic_energy": "O 86%", "motion": "stretches Cu–O"}, {"frequency_cm-1": 698, "symmetry": "Ag", "relative_intensity": null, "raman_active": true, "kinetic_energy": "O 86%", "motion": "stretches Cu–O"}, {"frequency_cm-1": 711, "symmetry": "B1g", "relative_intensity": null, "raman_active": true, "kinetic_energy": "O 81%, Cu 19%", "motion": "stretches Cu–O"}]}, "structure": {"cell": {"a": 3.749, "b": 12.207, "c": 5.274}, "sites": [["Y", "4d", 0.2442, 0.0823, 0.25], ["Cu", "4d", 0.4153, 0.8266, 0.25], ["O", "4c", 0.3449, 0.25, 0], ["O", "8e", 0.2454, 0.5814, 0.5114]], "relaxed_in": "r²SCAN", "starting_structure": "a calculated one from the Alexandria database"}, "ground_state": {"method": "r²SCAN", "program": "dft", "energy_above_hull_meV_per_atom": 8, "magnetic_order": "none"}, "notes_on_the_results": {"notes": ["The Born charges, as means over directions and each element's atoms, are 4.10 for Y, 1.57 for Cu and −1.89 for O. A line's dipole needn't follow from the mean Born charges, since their principal values run from 0.40 to 2.63 for Cu and from −2.95 to −0.94 for O.", "The remaining notes are on the crystal's structure and ground state.", "Only estimates put some other structures of this formula higher, so one may still be lower. They rest partly on a stored DFT result in the DFT code's r²SCAN+rVV10, shifted by a fit to the scale of the DFT code's r²SCAN, and partly on structures that a learned potential relaxed, and DFT didn't."]}, "run_times": {"this_property": ["r²SCAN DFPT Γ-point phonons, permittivity and Born charges with their ground state (20 atoms, 72 k-points, further k-points of its own for the field's response): 61 s on 16 vCPUs (AMD EPYC)."]}}